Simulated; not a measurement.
{"formula": "Ba7BiS5", "space_group": "Cmcm", "property": "relaxed structure and formation energy", "method": {"name": "r²SCAN+rVV10", "program": "dft"}, "notes": ["A learned potential took the relaxation's first steps, and DFT finished it. No distortion of lower symmetry was looked for, except any that an order of spins or orbitals brings, so the crystal may be unstable against one.", "The values with spin–orbit coupling rest on a further run, with no atom moved and the spins started along c. All the others leave it out.", "The hull is built from a list of measured and predicted phases of these elements, in the same method. Most of those were relaxed by a learned potential and then loosely by DFT, which in a few left the potential's cell as it was.", "Without spin–orbit coupling, which lowers free atoms of Tl, Pb, Bi and Po, the cohesive energy is too high.", "A label such as Ba1 counts that element's sites, in the structure's order.", "The formation energy is relative to bcc Ba, rhombohedral Bi and orthorhombic S₈.", "Our list of phases has no other structure of this formula, so none was compared.", "r²SCAN+rVV10 can give a metal moments that are too large, or that the real one lacks, and can choose the wrong order."], "caution": "Some of these results are doubtful; see the notes after them.", "structure": {"cell": {"a": 4.64, "b": 14.915, "c": 26.928}, "sites": [["Ba", "4c", 0, 0.4697, 0.25], ["Ba", "8f", 0, 0.0916, 0.6075], ["Ba", "8f", 0, 0.177, 0.1738], ["Ba", "8f", 0, 0.3645, 0.5344], ["Bi", "4c", 0, 0.7945, 0.25], ["S", "4a", 0, 0, 0], ["S", "8f", 0, 0.2721, 0.0715], ["S", "8f", 0, 0.4583, 0.6395]], "relaxed_in": "r²SCAN+rVV10", "before_relaxation": {"source": "a calculated one from the Alexandria database", "space_group": "Cmcm", "cell": {"a": 4.672, "b": 15.095, "c": 27.266}, "sites": [["Ba", "4c", 0, 0.4675, 0.25], ["Ba", "8f", 0, 0.0906, 0.6062], ["Ba", "8f", 0, 0.1772, 0.1725], ["Ba", "8f", 0, 0.3643, 0.5345], ["Bi", "4c", 0, 0.7938, 0.25], ["S", "4a", 0, 0, 0], ["S", "8f", 0, 0.2724, 0.0714], ["S", "8f", 0, 0.4583, 0.6403]]}}, "values": {"formation_energy_eV_per_atom": -2.092, "energy_above_hull_meV_per_atom": 28, "cohesive_energy_eV_per_atom": 4.67, "band_gap_eV": 0.0, "states_at_fermi_level_per_eV_per_atom": 0.19, "unenhanced_sommerfeld_coefficient_mJ_per_K2_per_mol_of_atoms": 0.45, "density_g_per_cm3": 4.74, "volume_Å3_per_atom": 35.84, "magnetic_order": "ferromagnetic", "kind_of_order_is_decided_in_this_method": false, "net_moment_μB_per_formula_unit": 0.95, "formation_energy_with_spin_orbit_eV_per_atom": -2.09, "band_gap_with_spin_orbit_eV": 0.0, "states_at_fermi_level_with_spin_orbit_per_eV_per_atom": 0.21, "dimensions_of_bonding": 3, "is_polar": false, "nearest_neighbours_Å": {"Ba–S": 3.1, "Ba–Bi": 3.49}, "neighbours": {"Ba1": "2 S at 3.16 Å (140° apart) and 2 Bi at 3.49 Å [BaS₂Bi₂, with angles of 83, 105 and 140°]", "Ba2": "5 S (2 at 3.17, 1 at 3.20 and 2 at 3.23 Å) and 1 Bi at 4.20 Å [BaS₅ square pyramid]", "Ba3": "3 S (1 at 3.10 and 2 at 3.21 Å) and 2 Bi at 3.56 Å [BaS₃, with angles of 92 and 93°]", "Ba4": "6 S at 3.16 to 3.25 Å [BaS₆ octahedron]", "Bi": "8 Ba (2 at 3.49, 4 at 3.56 and 2 at 4.20 Å) [1 more Ba at 4.84 Å]", "S1 and S2": "6 Ba at 3.10 to 3.25 Å", "S3": "6 Ba (2 at 3.16, 2 at 3.17 and 2 at 3.21 Å)"}, "lowest_mixture_of_other_formulas": [{"formula": "BaS", "space_group": "Fm-3m", "share_of_atoms": 0.769, "formation_energy_eV_per_atom": -2.448, "structure_is_from": "the Materials Project"}, {"formula": "Ba5Bi3", "space_group": "P6_3/mcm", "share_of_atoms": 0.205, "formation_energy_eV_per_atom": -1.155, "structure_is_from": "the Materials Project"}, {"formula": "Ba", "share_of_atoms": 0.026}], "energy_above_that_mixture_meV_per_atom": 28}, "notes_on_the_results": {"notes": ["The states at the Fermi level are averaged over about 0.1 eV. Its bands overlap so little that this average may be what gives it most of them, so they and the Sommerfeld coefficient are only rough.", "Through its 2 to 6 S, each Ba shares edges with 0 to 12 Ba, and corners with 6 to 10 Ba (Ba–S–Ba 87 to 180°). That count leaves out Bi.", "The magnetic order is undecided, since a rougher run with opposed spins, which are slight within the atomic spheres, ended near or below parallel spins and wasn't followed up.", "It has no gap, as the valence and conduction bands overlap, by at least 0.14 eV.", "With spin–orbit coupling it has no gap, as the valence and conduction bands, of both spins together, overlap by at least 0.10 eV. Without it there is none, as they overlap by at least 0.14 eV. The two overlaps come from different k-points, so a change in them needn't all be the coupling's.", "Its bands, in r²SCAN+rVV10, touch or overlap only slightly, and that functional can close a real gap."], "on_the_method": {"known_error": "On compounds with a large volume per atom in our tests, it missed measured formation enthalpies by 0.06 eV per atom and volumes by 1.7% on average. Its competing phases and elements may have used any of our builds. Put on one zero, their energies agreed within 0.13 meV per atom in nine of ten, but about one magnetic run in fifty ended in another state."}}, "run_times": {"relaxation_and_ground_state": ["The learned potential PET-MAD, first guess at the structure, which DFT may not use (26 atoms): 9 s on 4 vCPUs (AMD EPYC).", "r²SCAN+rVV10 single point, 8 runs: from 7 s (26 atoms, 15 k-points, spin-polarised) to 71 s (26 atoms, 40 k-points, spin-polarised, light settings) on 16 vCPUs, summing to 4.0 min.", "r²SCAN+rVV10 relaxation, 4 runs (26 atoms): from 35 s (96 k-points, 2 steps) to 93 s (96 k-points, spin-polarised, 2 steps) on 16 vCPUs, summing to 4.1 min.", "r²SCAN+rVV10 single point with band energies, 3 runs (26 atoms, 96 k-points, spin-polarised): from 41 s (bands at 1 k-point) to 88 s (bands at 86 k-points) on 16 vCPUs, summing to 3.5 min.", "r²SCAN+rVV10 single point with density of states (26 atoms, 40 k-points, 320-point k-mesh for the density of states, spin-polarised): 52 s on 16 vCPUs (AMD EPYC).", "r²SCAN+rVV10+SOC single point with density of states (26 atoms, 40 k-points, 320-point k-mesh for the density of states): 2.2 min on 16 vCPUs (AMD EPYC).", "r²SCAN+rVV10+SOC single point with band energies (26 atoms, 40 k-points, bands at 17 k-points): 87 s on 16 vCPUs (AMD EPYC).", "Together these used 4.3 vCPU-hours."]}}